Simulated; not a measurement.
{"formula": "Nb4WMo3", "space_group": "P4/mmm", "property": "optical response and colour of a metal", "method": {"name": "r²SCAN", "program": "dft", "known_error": "In our tests on 21 metals, its reflectance near 633 nm missed the measured one by 4 percentage points in the median, but by 19 to 28 in copper, TiN and AuAl₂, and in an earlier test by 38 in VN."}, "notes": ["The spectrum is that of independent particles, without local fields or spin–orbit coupling. The free electrons' damping isn't calculated, but taken as 0.1 eV. The transitions between bands are smeared by 0.1 eV, and their lifetimes, which would smooth peaks and dips, are left out.", "A reflectance is a flat surface's at normal incidence, and the colour is that of its mirror reflection in daylight. They and ε are means over polarisations. The film is free-standing and has that mean ε, and the sunlight is AM1.5G. The sphere is far smaller than the wavelength, and a value for a range is a mean over photon energy.", "The lowest plasmon is taken as the first energy at which ε₁ rises through zero with an ε₂ under 2, or under 5 if that zero is sharp. The strongest peak of energy loss can lie far higher. Over 8 eV ε₁ often grazes zero, so the plasmon can be many eV wide, and another zero could have counted. Its energy hasn't been tested against measurement."], "values": {"unscreened_plasma_energy_of_free_electrons_eV": 7.98, "least_unscreened_plasma_energy_over_polarisations_eV": 7.62, "polarisation_of_plasmon_and_onset": "none, as they are those of the mean ε", "lowest_plasmon_eV": 11.59, "interband_onset_eV": null, "reflectance_percent": {"450 nm": 57, "550 nm": 53, "633 nm": 57, "650 nm": 59}, "permittivity_at_633_nm": {"ε1": -3.8, "ε2": 19}, "interband_ε2": {"0.5 eV": 53, "0.75 eV": 31, "1 eV": 27, "1.25 eV": 27, "1.5 eV": 29, "2 eV": 19, "3 eV": 21, "5 eV": 21}, "plasmonic_quality_−ε1/ε2_at_633_nm": 0.19, "colour_CIELAB": {"L*": 79, "a*": 3, "b*": -2, "C*": 3}, "sunlight_absorbed_by_an_opaque_piece_percent": 32, "daylight_through_a_10_nm_film_percent": 21, "width_of_hyperbolic_range_eV": 0.0, "absorption_of_a_small_sphere_in_water_um2_per_um3": {"400 to 700 nm": 12, "700 to 1350 nm": 3.8}, "mean_interband_ε2_from_800_to_2500_nm": 31}, "structure": {"cell": {"a": 3.22, "c": 12.898}, "sites": [["Nb", "2g", 0, 0, 0.1258], ["Nb", "2g", 0, 0, 0.3753], ["W", "1c", 0.5, 0.5, 0], ["Mo", "1d", 0.5, 0.5, 0.5], ["Mo", "2h", 0.5, 0.5, 0.2502]], "relaxed_in": "r²SCAN", "starting_structure": "a calculated one from the Alexandria database"}, "ground_state": {"method": "r²SCAN", "program": "dft", "energy_above_hull_meV_per_atom": 9, "magnetic_order": "none"}, "notes_on_the_results": {"notes": ["The free electrons' plasma energy is 7.98 eV (8.2 across c and 7.6 along c). The mean ε₁ first rises through zero at 2.14 eV, but with an ε₂ of 20 that is too damped to count as a plasmon. The lowest zero that is sharp, or has little loss, is the plasmon at 11.59 eV.", "Up to 8 eV, the mean ε₂ of the transitions between bands has local peaks of 24 at 2.6 eV and 22 at 4.2 eV. It is already over 1 at 0.3 eV, the lowest energy that is looked at, so no onset is given. A clear window, in which it stays under 1 just above the plasmon, is looked for only where the plasmon lies under 5 eV.", "The absorption of a small sphere of it in water has no strong, clear peak between 0.5 and 5 eV, but rises to 25 μm² per μm³ by 5 eV. The sphere's plasmon needs ε₁ near −3.5 and a small ε₂.", "From 4.11 eV to 4.20 eV, ε₁ is negative for one polarisation and positive for another. But to count as hyperbolic it has to be larger in size than ε₂ in both, and no such range is 0.05 eV wide. Within that stretch it comes nearest at 4.14 eV, where ε is −0.58 + 22i across c and 0.64 + 22i along c."]}, "run_times": {"this_property": ["r²SCAN single point with independent-particle optics (8 atoms, 484 k-points, 242-point k-mesh for the optics, 137 bands, k·p interpolation between the k-points): 1.7 min on 4 vCPUs (AMD EPYC)."]}}